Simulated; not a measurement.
{"formula": "V7O13", "space_group": "P-1", "property": "surface energy and work function", "of": {"face": "(0 0 1)", "termination": "O, with V2O at 0.33 Å, O at 0.73 Å and O at 1.07 Å beneath it as cut"}, "method": {"name": "r²SCAN on a slab", "program": "dft", "known_error": "In our r²SCAN tests on four faces of Fe and Ni, work functions were 0.25 to 1.0 eV too low, and Fe's mean surface energy matched measurement; other magnets' are untested."}, "notes": ["The slab was started in the crystal's magnetic order, and no other was tried at the face.", "The surface stress is rough: in our test on one face of a metal, it went from 0.8 to 1.9 N/m with the mesh and the thickness.", "The moments are sizes, for each element's outermost atoms, however deep those lie. Each is within a sphere whose radius is about 0.4 of its atom's shortest bond, so a change in that bond at the face changes the value by that alone.", "The cut breaks 27.9 V–O (1.95 to 2.13 Å) bonds per nm², for the two new faces together.", "The slab's atoms weren't shaken in DFT, so any distortion that orders the orbitals at the face may have been missed. In our tests with a U on six faces whose ions have a choice of orbitals, shaking lowered two surface energies, by 12 and 23%.", "The slab is bare and stoichiometric. A learned potential (PET-OMat) chose its cut and starting positions, from which r²SCAN relaxed it. A reconstruction may have been missed, and no other thickness was tried.", "The remaining notes are on the crystal's structure and ground state.", "Without a U, r²SCAN can turn an insulating oxide or halide with moments into a metal.", "r²SCAN can give a metal moments that are too large, or that the real one lacks, and can choose the wrong order."], "caution": "Some of these results are doubtful; see the notes after them.", "values": {"surface_energy_J_per_m2": 1.26, "work_function_eV": 4.67, "tensile_surface_stress_averaged_over_directions_N_per_m": 1.1, "outer_atoms_move_out_from_slab_middle_A": {"O": 0.33}, "moment_within_spheres_of_topmost_atoms_μB": {"V": 0.81}, "their_moment_within_spheres_in_the_crystal_μB": {"V": 0.9}}, "structure": {"cell": {"a": 5.431, "b": 6.991, "c": 11.125, "alpha": 84.04, "beta": 89, "gamma": 70.88}, "sites": [["V", "1a", 0, 0, 0], ["V", "1c", 0, 0.5, 0], ["V", "2i", 0.2034, 0.2858, 0.5579], ["V", "2i", 0.2068, 0.7858, 0.5537], ["V", "2i", 0.2133, 0.9847, 0.2928], ["V", "2i", 0.2218, 0.4755, 0.289], ["V", "2i", 0.3879, 0.2644, 0.8582], ["V", "2i", 0.3883, 0.7652, 0.8515], ["O", "2i", 0.0273, 0.4269, 0.8309], ["O", "2i", 0.0509, 0.5708, 0.5928], ["O", "2i", 0.1077, 0.7311, 0.9504], ["O", "2i", 0.1295, 0.7345, 0.3763], ["O", "2i", 0.1498, 0.864, 0.7088], ["O", "2i", 0.198, 0.0507, 0.4733], ["O", "2i", 0.2477, 0.9022, 0.1385], ["O", "2i", 0.2789, 0.0327, 0.8993], ["O", "2i", 0.3221, 0.2049, 0.2492], ["O", "2i", 0.3688, 0.3298, 0.0142], ["O", "2i", 0.4184, 0.1913, 0.6799], ["O", "2i", 0.4569, 0.336, 0.443], ["O", "2i", 0.4967, 0.4924, 0.7964]], "relaxed_in": "r²SCAN", "starting_structure": "a calculated one from the Materials Project", "slab": {"atoms": 40, "thickness_A": 11.1, "surface_cell": {"a": 5.43, "b": 6.99, "gamma": 70.9}}}, "ground_state": {"method": "r²SCAN", "program": "dft", "energy_above_hull_meV_per_atom": 1, "magnetic_order": "ferromagnetic"}, "notes_on_the_results": {"notes": ["Relaxing forms new V–O bonds of 1.78 Å in place of severed ones.", "It moves O atoms by up to 2.4 Å, so the values are of a face that has rearranged, and may no longer end as it was cut.", "In r²SCAN+U (U = 1 eV on V) the crystal is a metal. Here it's relaxed and cut without the U, which our slabs keep only for closed shells, or for magnets with a clear gap. The slab's d or f electrons may still have settled in other orbitals than the crystal's, which isn't checked directly.", "Another cut of this face gives 1.17 J/m², as the mean of its two sides.", "Another cut of this face gives 1.27 J/m², as the mean of its two sides."]}, "run_times": {"this_property": ["The learned potential PET-OMat, first guess at the structure, which DFT may not use (40 atoms): 10 s on 4 vCPUs (Intel Xeon).", "The learned potential PET-OMat, screening and relaxations of candidate slabs, 5 runs: from 11 s (at most 96 atoms) to 7.6 min (at most 165 atoms, 9 faces) on 16 vCPUs (Intel Xeon), summing to 21 min.", "r²SCAN relaxation in a fixed cell, 2 runs (160 atoms, 12 k-points, spin-polarised, cell with vacuum): 3.1 h (12 steps) and 3.2 h (16 steps) on 32 vCPUs (AMD EPYC).", "r²SCAN relaxation in a fixed cell, 4 runs (spin-polarised, cell with vacuum): from 19 min (40 atoms, 42 k-points, 16 steps) to 8.4 h (120 atoms, 20 k-points, 13 steps) on 16 vCPUs (AMD EPYC), summing to 13 h.", "r²SCAN single point, 6 runs (spin-polarised): from 6.0 min (40 atoms, 560 k-points) to 2.0 h (160 atoms, 24 k-points, cell with vacuum) on 32 vCPUs (AMD EPYC), summing to 5.0 h.", "r²SCAN single point, 4 runs (spin-polarised): from 3.7 min (40 atoms, 80 k-points, cell with vacuum) to 40 min (80 atoms, 40 k-points, cell with vacuum) on 16 vCPUs (AMD EPYC), summing to 72 min.", "Together these used 585 vCPU-hours.", "These runs were for 6 cuts of its faces together."]}}